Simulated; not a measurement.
{"formula": "NiPt3O8", "space_group": "R-3m", "property": "one free layer's structure and bands, and the energy to peel it off the crystal", "method": {"name": "r²SCAN+rVV10, with HSE06 for the gap that is marked so", "program": "dft", "known_error": "In our tests its exfoliation energies lay within the wide scatter of measurements for three crystals and 35% under the one measurement for a fourth, the gaps of 11 monolayers were on average a fifth narrower than tunnelling spectra give on a substrate (which itself narrows them), and the ionisation energies of three dichalcogenides were within 0.15 eV of the usual values on a substrate, so that with the narrow gaps their affinities came out 0.4 to 0.6 eV too large, while wide-gap BN's ionisation energy was 1.5 eV too small. Those tests were all without HSE06."}, "notes": ["Here k is in the reciprocal vectors of the layer's cell.", "The layer's other figures leave out spin–orbit coupling.", "The shortest contact between the crystal's layers is O–O.", "The layer was relaxed with about 14 Å of vacuum between its images, keeping its symmetry, and wasn't tested for distortions or unstable vibrations. Its cell is converged to about 0.3% by its stress, with any steps made between relaxations in fixed cells.", "The space group and the ground state are the bulk crystal's, as are the sizes of the errors in the later notes, though their warnings about the method hold for the layer too."], "caution": "Some of these results are doubtful; see the notes after them.", "values": {"exfoliation_energy_meV_per_Å2": 25.5, "exfoliation_energy_meV_per_atom": 68, "exfoliation_energy_from_a_better_stacking_meV_per_Å2": 27.5, "layer_band_gap_eV": 1.13, "layer_gap_is_direct": null, "layer_least_direct_gap_eV": 1.2, "layer_least_direct_gap_at": "M", "layer_band_gap_hse06_eV": 2.3, "layer_band_gap_with_spin_orbit_eV": 1.08, "layer_ionisation_energy_eV": 7.58, "layer_electron_affinity_eV": 6.44, "layer_magnetic_order": "none", "layer_thickness_between_outermost_nuclei_Å": 1.98, "layer_strain_when_freed_percent": -0.3, "layer_spacing_in_the_crystal_Å": 4.26, "shortest_contact_between_layers_Å": 2.88}, "structure": {"free_layer": {"layer_group_in_its_standard_setting": "p-3m1", "cell": {"a": 6.049, "b": 6.049, "gamma": 120.0}, "columns": ["element", "x", "y", "height_Å"], "atoms": [["Ni", 0.0, 0.0, 0.0], ["Pt", 0.0, 0.5, 0.0], ["Pt", 0.5, 0.0, 0.0], ["Pt", 0.5, 0.5, 0.0], ["O", 0.6667, 0.3333, -0.992], ["O", 0.1582, 0.3163, -0.934], ["O", 0.1582, 0.8418, -0.934], ["O", 0.6837, 0.8418, -0.934], ["O", 0.3163, 0.1582, 0.934], ["O", 0.8418, 0.1582, 0.934], ["O", 0.8418, 0.6837, 0.934], ["O", 0.3333, 0.6667, 0.992]], "relaxed_in": "r²SCAN+rVV10"}, "bulk_crystal": {"cell": {"a": 6.069, "c": 12.783}, "sites": [["Ni", "3a", 0, 0, 0], ["Pt", "9e", 0.5, 0, 0], ["O", "6c", 0, 0, 0.2568], ["O", "18h", 0.1748, 0.8252, 0.5941]], "relaxed_in": "r²SCAN+rVV10", "starting_structure": "a calculated one from the Alexandria database"}}, "ground_state": {"method": "r²SCAN+rVV10", "program": "dft", "energy_above_hull_meV_per_atom": 84, "magnetic_order": "none"}, "notes_on_the_results": {"notes": ["By an estimate from runs of rigid layers, the crystal would gain 2.0 meV/Å² by sliding its layers to another stacking.", "The layer's gap comes out indirect, with its valence top at a point near k = (0.28, 0.03) and its conduction bottom at K, but by under 0.1 eV, too little for the method to settle.", "In HSE06, by the DFT code, at the same positions and without spin–orbit coupling, the layer's gap is 2.30 eV, direct or nearly so. If this gap lies between the filled and the empty d levels of Ni, HSE06 may overstate it, since in pyrite it sets such levels over 1 eV farther apart than GW does (Zhang and Jiang, 2021, Front. Chem. 9, 747972). The crystal's gap in HSE06 is 1.89 eV.", "In the DFT code's r²SCAN+rVV10, the layer's gap is 1.08 eV with spin–orbit coupling and 1.13 eV without.", "The remaining notes are on the crystal's structure and ground state.", "In our tests on compounds of Rh, Ir, Pd, Pt or Au with oxygen or a halogen, so narrow a gap in r²SCAN+rVV10 was typically 45 to 65% narrower than HSE06's, which may itself be too wide."]}, "run_times": {"this_property": ["r²SCAN+rVV10 single point, 10 runs (12 atoms): from 8 s (16 k-points, cell with vacuum) to 23 s (225 k-points) on 4 vCPUs (AMD EPYC), summing to 2.4 min.", "r²SCAN+rVV10 single point (12 atoms, 225 k-points): 8 s on 16 vCPUs (AMD EPYC).", "r²SCAN+rVV10 relaxation in a fixed cell, 3 runs (12 atoms, 25 k-points, cell with vacuum, 4 steps): 16 to 17 s each on 4 vCPUs (AMD EPYC), summing to 50 s.", "r²SCAN+rVV10 single point with band energies, 4 runs (12 atoms, 16 k-points, cell with vacuum): from 6 s (bands at 33 k-points) to 12 s (bands at 43 k-points) on 16 vCPUs (AMD EPYC), summing to 33 s.", "HSE06 single point with band energies, 2 runs (12 atoms): 30 s (5×5×5 k-mesh, bands at 1 k-point) and 35 s (36 k-points, bands at 3 k-points, cell with vacuum) on 16 vCPUs (AMD EPYC).", "r²SCAN+rVV10+SOC single point with band energies (12 atoms, 36 k-points, bands at 12 k-points, cell with vacuum): 13 s on 16 vCPUs (AMD EPYC).", "Together these used 45 vCPU-minutes."]}}